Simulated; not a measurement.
{"formula": "Li3CoCr3O8", "space_group": "R-3m", "property": "refractive index and optical absorption", "method": {"name": "r²SCAN+U by independent particles, moved to HSE06's gap, without excitons, local fields, phonons or spin–orbit coupling", "program": "dft", "known_error": "We have no test on magnets, and in our tests on 54 other crystals with direct gaps over 1.2 eV, it missed the refractive index measured below the gap by 3% on average."}, "notes": ["The onsets share the error of HSE06's gap. In our tests on 44 magnetic insulators of 3d metals, HSE06 missed the measured gap, mostly an edge of absorption, by 0.7 eV on average, and was usually too wide.", "The remaining notes are on the crystal's structure and ground state.", "In our tests on oxides, the gap in r²SCAN with a U missed measured ones by 0.5 eV on average, and was about as often too wide as too narrow.", "r²SCAN+U can choose the wrong magnetic order, or give one to a crystal that really has none."], "caution": "Some of these results are doubtful; see the notes after them.", "values": {"refractive_index_at_long_wavelengths": 2.24, "electronic_permittivity": 5.0, "refractive_index_at_589_nm": 2.42, "refractive_index_at_589_nm_by_polarisation": {"across c": 2.55, "along c": 2.15}, "birefringence_at_long_wavelengths": 0.305, "birefringence_at_589_nm": 0.411, "abbe_number": null, "onset_of_direct_absorption_at_1_per_μm_eV": 2.34, "onset_above_band_gap_eV": 0.04, "onset_of_direct_absorption_at_10_per_μm_eV": 2.73, "direct_absorption_at_589_nm_per_μm": 0, "efficiency_of_an_ideal_solar_cell_0.5_μm_thick_by_direct_absorption_percent": 15.1}, "structure": {"cell": {"a": 5.766, "c": 14.352}, "sites": [["Li", "9d", 0.5, 0, 0.5], ["Co", "3a", 0, 0, 0], ["Cr", "9e", 0.5, 0, 0], ["O", "6c", 0, 0, 0.2575], ["O", "18h", 0.159, 0.841, 0.0714]], "relaxed_in": "r²SCAN+U (U = 2.3 eV on Co and 1 eV on Cr)", "starting_structure": "a calculated one from the Materials Project"}, "ground_state": {"method": "r²SCAN+U", "program": "dft", "energy_above_hull_meV_per_atom": 52, "magnetic_order": "antiferromagnetic", "kind_of_order_is_decided_in_this_method": false}, "notes_on_the_results": {"notes": ["Every transition is moved up by 1.27 eV, which makes the least direct gap 2.30 eV, as in HSE06. That is also its band gap.", "The transition across r²SCAN+U's least direct gap is weak: its Kane energy 2|p|²/m is 0.06 eV, as a mean over polarisations (0.04 across c and 0.11 along c). No transition at that point up to 3.0 eV higher has a mean Kane energy of 1 eV.", "Some polarisation reaches 1 per μm at 2.30 eV, and at 2.58 eV all of them do, a spread of 0.28 eV. By axis, it is first reached at 2.36 eV across c and 2.31 eV along c.", "Up to 9 eV, the mean ε₂, smoothed by 0.1 eV, has 5 peaks, of which the lowest in energy and the most prominent are 2.9 at 3.1 eV, 2.9 at 4.3 eV, 5.7 at 6.9 eV and 6.3 at 8.0 eV.", "The mean index rises by 0.2728 from 656 to 486 nm, for an Abbe number of 5.2, which doesn't count, since the crystal absorbs at or near those wavelengths.", "Sunlight (AM1.5G) offers 9.0 mA/cm² above the band gap of 2.30 eV, of which a film 500 nm thick on a mirror, with no reflection at its front, absorbs 8.2. With only the radiative loss of a perfect absorber with that gap, a film's efficiency would be 15.1%. That is as uncertain as the absorption near the edge.", "The shift exceeds the gap that it corrects, so the strength of the absorption near the edge is uncertain. Where that absorption is strong, the index is uncertain too, even at long wavelengths. In a magnet one shift for all transitions is crude, and those within an ion's own shell, which colour many such crystals, are missing. Its magnetic order, with its orbitals, has less symmetry than the given structure, and so adds to any difference between polarisations. Domains, or warmth, would average that part out.", "The order of its spins splits polarisations that the given structure makes alike, so the spread of the onsets is unsure, and the birefringence may owe something to that order.", "The remaining notes are on the crystal's structure and ground state.", "The magnetic order is undecided, since the states that were compared may fill their orbitals differently.", "In its magnetic order, a distortion strains the crystal by up to 0.2% and shifts atoms by up to 0.02 Å, which is averaged out in the structure that is given."]}, "run_times": {"this_property": ["HSE06 single point with band energies, 2 runs (30 atoms, 24 k-points, bands at 4 k-points, spin-polarised): 46 to 48 s each on 16 vCPUs (AMD EPYC).", "PBEsol+U single point, 2 runs (30 atoms, 8 k-points, spin-polarised): 13 to 14 s each on 4 vCPUs (Intel Xeon).", "PBEsol+U search for the lowest filling of the orbitals (30 atoms, 8 k-points, spin-polarised, light settings): 2.8 min on 4 vCPUs (Intel Xeon).", "r²SCAN+U single point with independent-particle optics (30 atoms, 216 k-points, 226 bands, k·p interpolation between the k-points, spin-polarised): 5.2 min on 16 vCPUs (Intel Xeon).", "r²SCAN+U single point with independent-particle optics (30 atoms, 216 k-points, 1 k-point for the optics, 76 empty bands, spin-polarised): 6.1 min on 16 vCPUs (Intel Xeon).", "Together these used 3.7 vCPU-hours."]}}